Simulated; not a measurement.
{"formula": "Sr2Pb2SmCu3O8", "space_group": "P4/mmm", "property": "relaxed structure and formation energy", "method": {"name": "r²SCAN", "program": "our DFT code", "known_error": "On compounds of trivalent lanthanides with 4f in the core in our tests, it missed measured volumes by 1.5% and five formation enthalpies by 0.1 eV per atom on average. Its competing phases and elements may have used any of our builds. Put on one zero, their energies agreed within 0.13 meV per atom in nine of ten, but about one magnetic run in fifty ended in another state."}, "notes": ["A learned potential took the relaxation's first steps, and DFT finished it. No distortion of lower symmetry was looked for, except any that an order of spins or orbitals brings, so the crystal may be unstable against one.", "The values with spin–orbit coupling rest on a further run, with no atom moved and the spins started along c. All the others leave it out. In our tests on four compounds of Pb, formation energies lay 0.12 eV per atom below measured enthalpies on average without the coupling, and 0.03 below with it.", "The hull is built from a list of measured and predicted phases of these elements, in the same method. Most of those were relaxed by a learned potential and then loosely by DFT, which in a few left the potential's cell as it was.", "A label such as Cu1 counts that element's sites, in the structure's order.", "Our list of phases has no other structure of this formula, so none was compared.", "Sm is calculated as trivalent, with its 4f electrons held in the core, so their moment and levels are left out. Its PAW file is pslibrary's, regenerated with an added f projector that was set by agreement with VASP.", "Its gap is called direct or indirect in the zone of the magnetic cell, which is twice as large as the crystal's primitive cell and folds its bands.", "Its values with spin–orbit coupling are our DFT code's without it, plus the changes that VASP finds in r²SCAN, since our DFT code can't add it with our PAW files that hold 4f electrons in the core.", "r²SCAN can choose the wrong magnetic order, or give one to a crystal that really has none."], "caution": "Some of these results are doubtful; see the notes after them.", "values": {"formation_energy_eV_per_atom": -1.906, "energy_above_hull_meV_per_atom": 10, "band_gap_eV": 0.47, "gap_is_direct": false, "least_direct_gap_eV": 0.56, "density_g_per_cm3": 7.6, "volume_Å3_per_atom": 14.47, "magnetic_order_without_4f_moments": "antiferromagnetic", "kind_of_order_is_decided_in_this_method": true, "net_moment_without_4f_moments_μB_per_formula_unit": 0.0, "formation_energy_with_spin_orbit_eV_per_atom": -1.881, "band_gap_with_spin_orbit_eV": 0.43, "dimensions_of_bonding": 3, "is_polar": false, "nearest_neighbours_Å": {"Cu–O": 1.84, "Pb–O": 2.15, "Sm–O": 2.44, "Sr–O": 2.57}, "neighbours": {"Sr": "9 O (1 at 2.57, 4 at 2.74 and 4 at 2.76 Å)", "Pb": "5 O (1 at 2.15 and 4 at 2.70 Å)", "Sm": "8 O at 2.44 Å [SmO₈ cube]", "Cu1": "2 O at 1.84 Å (180° apart)", "Cu2": "5 O (4 at 1.92 and 1 at 2.30 Å) [CuO₅ square pyramid]", "O1": "1 Cu at 1.84 Å, 1 Sr at 2.57 Å and 4 Pb at 2.70 Å", "O2": "1 Pb at 2.15 Å, 1 Cu at 2.30 Å (Pb–O–Cu 180°) and 4 Sr at 2.74 Å", "O3": "2 Cu at 1.92 Å (170° apart), 2 Sm at 2.44 Å and 2 Sr at 2.76 Å"}, "shortest_distances_of_other_pairs_Å": {"Sm–Cu": 3.19, "Pb–Cu": 3.24, "Sr–Cu": 3.26, "Cu–Cu": 3.38, "Sr–Sm": 3.51, "Pb–Pb": 3.56, "Sr–Pb": 3.77, "Sr–Sr": 3.82, "Sm–Sm": 3.82}, "lowest_mixture_of_other_formulas": [{"formula": "SrCuO2", "space_group": "Cmcm", "share_of_atoms": 0.5, "formation_energy_eV_per_atom": -1.941, "structure_is_from": "the Materials Project"}, {"formula": "PbO", "space_group": "P4/nmm", "share_of_atoms": 0.25, "formation_energy_eV_per_atom": -1.248, "structure_is_from": "the Materials Project"}, {"formula": "Sm2CuO4", "space_group": "I4/mmm", "share_of_atoms": 0.219, "formation_energy_eV_per_atom": -2.899, "structure_is_from": "the Materials Project"}, {"formula": "Cu", "share_of_atoms": 0.031}], "energy_above_that_mixture_meV_per_atom": 10}, "structure": {"cell": {"a": 3.823, "c": 15.836}, "sites": [["Sr", "2g", 0, 0, 0.2217], ["Pb", "2h", 0.5, 0.5, 0.3875], ["Sm", "1a", 0, 0, 0], ["Cu", "1b", 0, 0, 0.5], ["Cu", "2h", 0.5, 0.5, 0.1066], ["O", "2g", 0, 0, 0.3838], ["O", "2h", 0.5, 0.5, 0.2516], ["O", "4i", 0, 0.5, 0.0957]], "relaxed_in": "r²SCAN", "before_relaxation": {"source": "a calculated one from the Materials Project", "space_group": "P4/mmm", "cell": {"a": 3.854, "c": 16.084}, "sites": [["Sr", "2g", 0, 0, 0.2226], ["Pb", "2h", 0.5, 0.5, 0.3881], ["Sm", "1a", 0, 0, 0], ["Cu", "1b", 0, 0, 0.5], ["Cu", "2h", 0.5, 0.5, 0.1071], ["O", "2g", 0, 0, 0.3843], ["O", "2h", 0.5, 0.5, 0.2523], ["O", "4i", 0, 0.5, 0.0946]]}}, "notes_on_the_results": {"notes": ["Through its 9 O, Sr shares faces with 4 Sr, 1 Sm and 4 Cu, edges with 4 Pb, and corners with 4 Sr, 4 Sm and 1 Cu. Through its 5 O, Pb shares edges with 4 Sr and 4 Pb, and corners with 4 Pb (Pb–O–Pb 178°) and 5 Cu. Through its 8 O, Sm shares faces with 2 Sr, edges with 4 Sm and 8 Cu, and corners with 8 Sr. Through its 2 O, Cu1 shares corners with 2 Sr and 8 Pb. Through its 5 O, Cu2 shares faces with 4 Sr, edges with 4 Sm, and corners with 1 Pb and 4 Cu (Cu–O–Cu 170°).", "The formation energy is relative to fcc Sr (ferromagnetic in r²SCAN, unlike the real metal; the moments lower that metal by about 8 meV per Sr atom), fcc Pb, rhombohedral Sm, fcc Cu and O₂ molecules.", "The relaxed crystal is itself among the listed phases, one from the Materials Project, and the Materials Project or the COD lists a sample in its space group.", "Holding 4f in the core leaves false steps in formation energy from one lanthanide to the next. In our tests against measurement, and relative to La₂O₃, the sesquioxides in plain r²SCAN are bound too weakly by 0.4 eV for each Pr, 0.25 for Nd and 0.1 for Sm, and too strongly by up to 0.1 for Tb to Er and 0.2 for Tm. Gd's and Lu's, with 4f in the valence, are 0.15 and 0.2 too weak on that scale. The steps are smaller in alloys. The energy above the hull mostly cancels these steps. r²SCAN binds monovalent Cu in oxides too weakly against divalent Cu and the metal, by about 0.1 eV for each Cu atom in our test against measurement. So it makes Cu₂O unstable against CuO and Cu, though the real one is stable. A frozen 4f shell overstates the lanthanides' contraction. In our r²SCAN tests against measured cells, insulators' volumes were typically 2% too large with Pr or Nd and 1 to 2% too small with Dy to Tm, against 0.5% too large with Y, La or Lu. Sm's empty 4f level may really lie below the conduction band, and narrow the gap.", "In VASP's r²SCAN, the gap with spin–orbit coupling is 0.43 eV, against 0.47 eV without it. Spin–orbit coupling changes the gap by at most a third, and on average narrows the direct gaps by under a third of the least one, so the bands are taken not to be inverted by it. Its band edges weren't searched for again with spin–orbit coupling, so its gap with that may be too wide.", "Without a U, the gap in r²SCAN of a compound with moments on an open d shell can be several times too narrow."]}, "run_times": {"relaxation_and_ground_state": ["Our DFT code, r²SCAN single point, 6 runs (16 atoms): from 15 s (144 k-points, light settings) to 40 s (144 k-points, spin-polarised, light settings) on 4 vCPUs (AMD EPYC), summing to 2.5 min.", "Our DFT code, r²SCAN single point, 8 runs (spin-polarised): from 18 s to 24 s (both of those: 32 atoms, 72 k-points, light settings) on 16 vCPUs (AMD EPYC), summing to 2.7 min.", "Our DFT code, r²SCAN relaxation, 3 runs (spin-polarised): from 30 s (16 atoms, 196 k-points, 6 steps) to 39 s (32 atoms, 100 k-points, 5 steps) on 16 vCPUs (AMD EPYC), summing to 1.8 min.", "Our DFT code, r²SCAN single point (16 atoms, 36 k-points, spin-polarised): 19 s on 4 vCPUs (AMD EPYC).", "Our DFT code, r²SCAN relaxation (16 atoms, 196 k-points, spin-polarised, 6 steps): 19 s on 16 vCPUs (AMD EPYC).", "Our DFT code, r²SCAN single point with band energies, 5 runs (32 atoms, 100 k-points, spin-polarised): from 23 s (bands at 7 k-points) to 45 s (bands at 41 k-points) on 16 vCPUs (AMD EPYC), summing to 2.5 min."]}}